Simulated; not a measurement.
{"formula": "Cs2OsOCl5", "space_group": "I4mm", "property": "band gap", "method": {"name": "HSE06, without phonons or spin–orbit coupling", "program": "dft", "known_error": "In our one test on a magnet of a 4d or 5d metal HSE06's gap was about 2 eV wider than the measured one, and in 44 magnetic insulators of 3d metals it missed by 0.7 eV on average."}, "notes": ["Whether the gap is direct is judged in the zone of the magnetic cell, which is twice as large as the crystal's primitive cell and folds its bands.", "Spin–orbit coupling, which is left out, may change this gap.", "The remaining notes are on the crystal's structure and ground state.", "The magnetic orders were compared without spin–orbit coupling, which is strong on Os, and can change which is lowest.", "r²SCAN+rVV10 can choose the wrong magnetic order, or give one to a crystal that really has none."], "structure": {"cell": {"a": 6.926, "c": 10.507}, "sites": [["Cs", "4b", 0, 0.5, 0], ["Os", "2a", 0, 0, 0.2395], ["O", "2a", 0, 0, 0.0684], ["Cl", "2a", 0, 0, 0.4743], ["Cl", "8c", 0.2392, 0.2392, 0.2478]], "relaxed_in": "r²SCAN+rVV10", "starting_structure": "a calculated one from the Alexandria database"}, "values": {"band_gap_eV": 1.93, "gap_type": "indirect, but nearly direct", "least_direct_gap_eV": 1.94, "band_gap_with_spin_orbit_eV": null}, "ground_state": {"method": "r²SCAN+rVV10", "program": "dft", "energy_above_hull_meV_per_atom": 37, "band_gap_eV": 0.65, "band_gap_with_spin_orbit_eV": 0.55, "magnetic_order": "antiferromagnetic"}, "notes_on_the_results": {"notes": ["HSE06 with spin–orbit coupling isn't set up here for magnets. The change that the coupling makes in r²SCAN+rVV10 would leave a gap of 1.83 eV, but what it does to this partly filled shell there needn't hold in HSE06."]}, "run_times": {"this_property": ["HSE06 single point with band energies (18 atoms, 3×3×3 k-mesh, bands at 6 k-points, spin-polarised): 78 s on 16 vCPUs (Intel Xeon)."]}}